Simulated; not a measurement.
{"formula": "Ni2RhAl3", "space_group": "P4/mmm", "property": "electric field gradients and quadrupole couplings", "method": {"name": "r²SCAN", "program": "our DFT code", "known_error": "In our tests on 74 crystals, 83 quadrupole couplings of various elements lay typically 10% from the measured ones, and within 25% four times in five, though small ones can be far off."}, "notes": ["The gradients are for atoms at rest. Vzz is the tensor's principal value of largest size. A coupling is the size of eQVzz/h, for the isotope's tabulated quadrupole moment Q (Stone, IAEA, INDC(NDS)-0833, 2021). A site's number counts its element's sites in the structure's order.", "The gradient at Ni is less sure than the known error says. In our repeats of gradients over 0.3 × 10²¹ V/m² that passed our other checks, our DFT code's and VASP's sizes differed by over a quarter at 17 of 48 sites of Ni and 12 of 44 of Ir, against 4% of all others."], "caution": "Some of these results are doubtful; see the notes after them.", "structure": {"cell": {"a": 2.905, "c": 8.724}, "sites": [["Ni", "2g", 0, 0, 0.3377], ["Rh", "1a", 0, 0, 0], ["Al", "1d", 0.5, 0.5, 0.5], ["Al", "2h", 0.5, 0.5, 0.1768]], "relaxed_in": "r²SCAN", "starting_structure": "a calculated one from the Alexandria database"}, "values": {"sites": {"Ni": {"Vzz_1e21_V_per_m2": -0.82, "asymmetry": 0.0, "isotope": "61Ni", "quadrupole_coupling_size_MHz": 3.19, "highest_NQR_line_MHz": 1.6}, "Rh": {"Vzz_1e21_V_per_m2": 3.06, "asymmetry": 0.0}, "Al1": {"Vzz_1e21_V_per_m2": -0.24, "asymmetry": 0.0, "Vzz_axis": "along c", "isotope": "27Al", "quadrupole_coupling_size_MHz": 0.854, "highest_NQR_line_MHz": 0.256}, "Al2": {"Vzz_1e21_V_per_m2": -0.21, "asymmetry": 0.0, "Vzz_axis": "along c", "isotope": "27Al", "quadrupole_coupling_size_MHz": 0.741, "highest_NQR_line_MHz": 0.222}}}, "ground_state": {"method": "r²SCAN", "program": "our DFT code", "energy_above_hull_meV_per_atom": 16, "magnetic_order": "none"}, "notes_on_the_results": {"notes": ["By Löwdin's projections, Al1's p orbital along the axis of Vzz holds 0.83 electrons, and the two across it 0.82 each on average; Al2's p orbital along the axis of Vzz holds 0.78 electrons, and the two across it 0.77 each on average. These counts move charge from anions to cations, so they compare only between sites with like neighbours, and to about 0.03 electron. In our tests an imbalance of under 0.2 electron followed the gradient poorly.", "At Ni and Rh, a coarser mesh of k-points may change the gradient by up to a quarter, or by 0.04 × 10²¹ V/m² where it is small."]}, "run_times": {"this_property": ["Our DFT code, r²SCAN single point with electric field gradients (6 atoms, 5,292 k-points): 11 s on 16 vCPUs (AMD EPYC).", "Our DFT code, r²SCAN single point with electric field gradients (6 atoms, 2,420 k-points): 14 s on 4 vCPUs (AMD EPYC).", "Our DFT code, r²SCAN single point (6 atoms, 1,152 k-points): 13 s on 4 vCPUs (AMD EPYC).", "Together these used 4.7 vCPU-minutes."]}}